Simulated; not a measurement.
{"material": "an amorphous solid of 25.0% Ge, 25.0% Sb, 50.0% Te by atoms", "nominal_atomic_percent": {"Ge": 25.0, "Sb": 25.0, "Te": 50.0}, "how_its_cells_were_made": "A learned potential (a NEP) cooled 6 melts of about 96 atoms (starting temperature 1200 K) at 0.7 to 6.3 K/ps, under 0.3 GPa, and another, PET-MAD, annealed them. VASP, in r²SCAN+rVV10 without spin, then relaxed each glass's atoms and volume at 0 K. The melts were cooled under a load, which was chosen to bring six trial glasses near their measured densities. So fast a quench leaves more disorder than a real glass has, and the composition may really crystallise or unmix.", "cell": "Number 5 of 6. One cell's values scatter about the glass's.", "atoms_in_the_cell": {"Ge": 24, "Sb": 24, "Te": 48}, "structure": {"method": "A learned potential's quench, last relaxed in r²SCAN+rVV10 by our DFT code.", "cubic_cell_side_angstrom": 14.577, "positions_angstrom": {"Ge": [[1.21, 4.45, 14.12], [0.84, 9.17, 7.2], [4.6, 13.09, 5.27], [1.0, 2.24, 4.87], [7.23, 7.92, 1.55], [7.07, 1.9, 12.85], [7.39, 5.42, 13.39], [4.83, 1.4, 2.42], [12.78, 2.04, 13.74], [5.27, 12.47, 1.34], [0.16, 8.72, 14.29], [1.01, 2.07, 7.46], [13.69, 4.99, 6.25], [13.37, 8.79, 3.74], [11.81, 8.13, 9.16], [14.45, 0.73, 0.67], [10.96, 11.99, 10.59], [12.66, 10.12, 10.59], [2.82, 9.31, 3.77], [6.4, 8.95, 8.94], [9.9, 1.36, 9.72], [10.69, 8.6, 6.92], [8.22, 12.38, 13.6], [8.66, 0.02, 6.33]], "Sb": [[5.23, 2.85, 6.2], [10.19, 2.03, 14.46], [1.58, 11.06, 0.05], [8.9, 8.59, 11.89], [11.92, 11.87, 0.34], [5.49, 0.37, 9.7], [9.7, 4.24, 6.48], [0.71, 7.55, 11.91], [5.33, 6.15, 2.59], [6.54, 4.77, 9.48], [8.72, 12.96, 2.81], [10.56, 13.45, 12.85], [12.32, 11.88, 4.49], [0.98, 1.03, 10.95], [3.48, 11.36, 8.45], [13.03, 14.42, 5.75], [7.1, 8.97, 5.71], [1.3, 5.62, 2.1], [10.53, 4.22, 1.79], [1.29, 3.62, 9.72], [2.28, 9.93, 11.87], [8.17, 2.84, 2.76], [13.04, 4.19, 10.05], [6.19, 11.46, 11.94]], "Te": [[4.72, 7.57, 5.03], [8.84, 8.21, 3.67], [9.15, 3.64, 12.21], [7.3, 4.78, 4.61], [10.9, 13.65, 8.51], [8.05, 14.43, 11.01], [3.75, 8.51, 8.54], [9.11, 10.72, 0.99], [3.26, 3.23, 3.92], [0.46, 11.11, 10.08], [6.95, 14.29, 0.39], [0.82, 14.33, 4.22], [12.73, 1.14, 11.25], [10.45, 6.52, 10.74], [9.49, 12.06, 5.42], [14.39, 13.08, 13.55], [2.74, 5.68, 12.34], [0.16, 14.18, 8.05], [11.32, 14.23, 2.21], [4.22, 5.0, 7.96], [4.2, 13.46, 11.86], [13.46, 7.11, 1.51], [12.31, 9.39, 13.14], [3.1, 7.7, 1.21], [5.87, 11.25, 3.58], [1.91, 1.92, 13.75], [3.42, 0.9, 7.46], [11.54, 6.41, 5.38], [0.93, 7.55, 4.91], [7.96, 6.99, 7.7], [10.21, 1.89, 4.86], [13.98, 6.67, 8.75], [5.04, 2.84, 11.26], [5.08, 10.39, 14.33], [6.44, 0.46, 4.56], [6.25, 7.71, 11.34], [12.25, 2.93, 7.58], [13.24, 4.61, 13.4], [6.01, 12.3, 7.52], [3.16, 13.91, 1.79], [12.88, 10.39, 6.92], [8.93, 10.53, 9.78], [7.65, 2.38, 8.08], [9.31, 6.43, 0.44], [0.17, 11.0, 2.81], [6.2, 3.69, 0.51], [2.13, 11.29, 5.98], [13.69, 3.6, 3.68]]}}, "density": {"method": "The volume that VASP's r²SCAN+rVV10 gave after the learned potential's quench.", "known_error": "It was about 4% under the measured density in 32 chalcogenide glasses and films.", "g_per_cm3": 5.78}, "thermal_conductivity": {"method": "Calculated by the harmonic theory of Allen and Feldman, in r²SCAN+rVV10 without spin, by our plane-wave PAW DFT code. That relaxed the cell's atoms again at its volume, to 0.003 eV/Å, and found its force constants by perturbation theory, at 300 eV and Γ. They were interpolated to 4×4×4 wavevectors. The long-ranged forces of the Born charges are left out in this cell, where the filled and empty levels at that k-point, which may be a defect's, lie within 0.5 eV, and the levels there are smeared by 0.05 eV. A mode's diffusivity sums its couplings to the others by the heat flux, and we gave that sum's delta function a Gaussian's standard deviation of 0.3 meV, which is four spacings of the lower half of the modes. The modes have Bose–Einstein statistics, and the structure is frozen at every temperature. Anharmonicity, the long free paths of sound waves, any electrons' heat and a film's interfaces are left out.", "known_error": "It usually reads low, and it failed its check on changes. For about 35 chalcogenide glasses and films at room temperature, it gave a median of about 0.75 of the measured value, and 0.6 to 1.15 for eight in ten. Most bulk selenides read about 0.7, as did Ge₂Sb₂Te₅, the best-measured film, while one laboratory's films and two Te-rich glasses mostly read high. It followed the changes among bulk Ge–Ga–Se glasses, but among like tellurides it did worse than assuming none. Other temperatures are unchecked, and many such glasses soften or crystallise below 600 K.", "at_300_k_w_per_m_k": 0.17, "along_x_y_and_z_at_300_k_w_per_m_k": [0.166, 0.172, 0.172], "by_temperature_w_per_m_k": {"100 K": 0.159, "150 K": 0.166, "200 K": 0.168, "250 K": 0.169, "300 K": 0.17, "400 K": 0.17, "500 K": 0.171, "600 K": 0.171}}, "notes_on_the_results": {"remarks": ["3 of the 6 melts showed Bragg peaks at first, and ended amorphous only when cooled again, faster."]}, "run_times": ["r²SCAN+rVV10 relaxation, perturbation theory and Allen–Feldman sums in our DFT code (96 atoms): 1,390 s on 16 vCPUs (AMD EPYC)."]}